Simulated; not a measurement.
{"formula": "CdGaSbS", "space_group": "R3m", "property": "point defect", "of": {"defect": "S vacancy"}, "method": {"name": "DD-RSH-CAM supercell at one k-point, with the atoms held where r²SCAN+rVV10 left them after a search in PBEsol, and corrected for its size", "program": "Our DFT code for the hybrid's energies, with VASP 6.6.1 for the search and the defect's orbitals, our DFT code for the band gap and the permittivities, and pydefect 0.10.1 for the correction", "known_error": "Seven anion vacancies' levels were 0.2 eV from measured ones on average. Those checks against measurement, and any on this hybrid's levels in the notes, took its energies from VASP, and weren't repeated with our DFT code's, which are used here."}, "notes": ["Charges from +2 to −2 were calculated, in a supercell of 48 atoms whose images lie 11.2 Å apart. There, at one mean-value k-point, away from Γ, VASP relaxed 14 defect structures with PBEsol, and then, with r²SCAN+rVV10, the best at each charge that the defect held. A relaxation stops, often at its first step in the second functional, once it is predicted to gain under 4 meV more in the first or 8 meV in the second, and that gain is counted. One that runs out of steps may have up to 50 meV left. The size correction (after Kumagai and Oba) uses a static permittivity of 11.7 to 12.4 by axis.", "The remaining notes are on the crystal's structure and ground state.", "Without spin–orbit coupling, a narrow gap in r²SCAN+rVV10 of a compound of Sb, Te, Hg or Tl can be too wide as well as too narrow.", "With spin–orbit coupling a gap in r²SCAN+rVV10 is usually too narrow, so it needn't be nearer the real one than the gap without."], "values": {"host_band_gap_eV": 1.01, "stable_charges": [0], "transition_levels": []}, "structure": {"cell": {"a": 4.239, "c": 20.65}, "sites": [["Cd", "3a", 0, 0, 0], ["Ga", "3a", 0, 0, 0.489], ["Sb", "3a", 0, 0, 0.8655], ["S", "3a", 0, 0, 0.3762]], "relaxed_in": "r²SCAN+rVV10", "starting_structure": "a calculated one, made by putting other elements into a structure from the Materials Project or the Crystallography Open Database and relaxing it with the learned potential PET-OMat"}, "ground_state": {"method": "r²SCAN+rVV10", "program": "our DFT code", "energy_above_hull_meV_per_atom": 14, "magnetic_order": "none"}, "notes_on_the_results": {"notes": ["VASP then ran DD-RSH-CAM on four of the defect's structures and on the perfect cell, with the atoms held. Those are the states that were stable in r²SCAN or might become so, and the hybrid hasn't tested any other charge. The valence-band top is the perfect cell's highest level, moved by r²SCAN's step from its k-point to the true top, and the gap of 1.0 eV is DD-RSH-CAM's by our DFT code. These values leave out spin–orbit coupling, which narrows the ground state's gap by 0.20 eV. DD-RSH-CAM's share of exact exchange falls from 100% at short range to 11% at long range, which is the inverse of the crystal's electronic permittivity, and is half way between at 0.4 Å. Our DFT code then ran each of VASP's DD-RSH-CAM supercells again, with its own PAW files, starting from VASP's spins, and sought no other spin. The hybrid's energies and forces, the potentials for its size corrections and the perfect cell's levels are all our DFT code's. VASP's runs give only the shapes and heights of the defect's orbitals, which decide whether a state counts, and the atoms' shares of the spin.", "The defect is neutral at every Fermi level, with no level found in the gap. No positive state was found to be stable in the gap (though the crossing (+2/0) lies only 0.07 eV inside the valence band). No negative state was found to be stable in the gap (though the crossing (0/−1) lies only 0.08 eV inside the conduction band).", "Counting from the valence-band top, the study from r²SCAN+rVV10's energies, in HSE06's gap of 0.9 eV, has (0/−1) at 0.87 eV; (−1/−2) at 0.89 eV. That puts (0/−1) 0.04 eV and (−1/−2) 0.02 eV below HSE06's conduction-band bottom.", "At a charge of 0, its nearest Ga (at first 2.33 Å away) moves about 0.6 Å inwards, and its 3 nearest Cd (at first 2.60 Å away) move by up to 0.5 Å outwards and 0.5 Å inwards."]}, "run_times": {"this_property": ["Our DFT code, r²SCAN DFPT permittivity and Born charges with their ground state (4 atoms, 392 k-points, further k-points of its own for the field's response): 37 s on 16 vCPUs (AMD EPYC).", "Our DFT code, RPA@r²SCAN dielectric matrix at one q-point with its ground state (4 atoms, 4 k-points, 961 empty bands, 150 eV screening cutoff): 4 s on 16 vCPUs (AMD EPYC).", "Our DFT code, DD-RSH-CAM single point (4 atoms, 196 k-points): 41 s on 16 vCPUs (AMD EPYC).", "Our DFT code, DD-RSH-CAM's screened stand-in single point with band energies (4 atoms, 196 k-points, bands at 1 k-point): 23 s on 16 vCPUs (AMD EPYC).", "Our DFT code, r²SCAN single point, 2 runs (4 atoms): 6 s (108 k-points) and 8 s (392 k-points) on 4 vCPUs (AMD EPYC).", "Our DFT code, r²SCAN single point with band energies, 4 runs (4 atoms): from 5 s (196 k-points, bands at 4 k-points) to 13 s (242 k-points, bands at 150 k-points) on 4 vCPUs (AMD EPYC), summing to 32 s.", "Our DFT code, HSE06 single point with band energies (4 atoms, 196 k-points, bands at 1 k-point): 36 s on 16 vCPUs (AMD EPYC).", "Our DFT code, r²SCAN DFPT Γ-point phonons, permittivity and Born charges with their ground state (4 atoms, 392 k-points, further k-points of its own for the field's response): 1.7 min on 4 vCPUs (AMD EPYC).", "pydefect, finite-size charge corrections, 21 runs: 2 to 4 s each on 4 vCPUs, summing to 64 s.", "Our DFT code, DD-RSH-CAM single point of a supercell, 5 runs (1 k-point): from 1.7 min (47 atoms) to 9.8 min (48 atoms) on 4 vCPUs (Intel Xeon), summing to 20 min.", "Its runs, timed or not, include those on the perfect crystal, and the semilocal search for the defect's structures."]}}